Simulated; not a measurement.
{"formula": "MnTaO3F", "space_group": "P-1", "property": "magnetocrystalline anisotropy and orbital moments", "method": {"name": "r²SCAN with spin–orbit coupling, in the projected form, by second variation", "program": "dft", "known_error": "On insulators with first-row d³ or high-spin d⁵ ions in our tests, it missed the measured anisotropy by up to 0.35 meV per magnetic atom. On eight of those in the DFT code, second variation missed by up to 0.13 meV, which was half of that crystal's measured value, and gave the wrong sign for one with a tiny anisotropy. r²SCAN has no unique form for spins that can tilt. On 60 random magnets with small cells, in the DFT code but with older PAW data and coarser k-meshes, the spin–orbit part in its multicollinear form, which we trust less, differed from the projected form's by a median of 21%, and had the other sign for 6. In the projected form, second variation came within 10% of self-consistent runs for 56 of the 58 of those that had both."}, "notes": ["In the calculated order, spins are opposed in all of the Mn–Mn pairs at 3.26 Å and in none at 3.28 Å. The real crystal's pattern can be another.", "Spin–orbit coupling is added to the collinear state by second variation. In r²SCAN the spin moments within atomic spheres are Mn ±4.06 μB. This calculation leaves out the U, so its moments and gap differ from the ground state's. Without spin–orbit coupling, and on a rough k-mesh, the gap is about 2.8 eV.", "With so heavy an element, second variation can be a third off a self-consistent result.", "The anisotropy is for 0 K, and includes the dipolar energy.", "The remaining notes are on the crystal's structure and ground state.", "In our tests on oxides of divalent Mn or Ni, the gap in r²SCAN with a U was mostly too narrow, by up to 1.8 eV.", "r²SCAN+U can choose the wrong magnetic order, or give one to a crystal that really has none."], "caution": "Some of these results are doubtful; see the notes after them.", "structure": {"cell": {"a": 3.722, "b": 6.509, "c": 6.86, "alpha": 68.96, "beta": 89.99, "gamma": 90.02}, "sites": [["Mn", "2i", 0.2467, 0.3648, 0.2012], ["Ta", "2i", 0.2505, 0.1624, 0.7851], ["O", "2i", 0.2508, 0.4021, 0.8818], ["O", "2i", 0.2496, 0.9231, 0.1381], ["O", "2i", 0.2504, 0.2995, 0.509], ["F", "2i", 0.2506, 0.849, 0.7606]], "relaxed_in": "r²SCAN+U (U = 1.7 eV on Mn)", "starting_structure": "a calculated one from the Open Quantum Materials Database"}, "values": {"anisotropy_constant_MJ_per_m3": 0.25, "anisotropy_energy_meV_per_magnetic_atom": 0.12, "easy_axis": "[−0.21 0.38 1]", "hard_axis": "[1 −0.13 0.13]", "direction_is_clear_of_the_known_error": false}, "ground_state": {"method": "r²SCAN+U", "program": "dft", "energy_above_hull_meV_per_atom": 44, "magnetic_order": "antiferromagnetic"}, "notes_on_the_results": {"notes": ["The easiest direction comes out as [−0.21 0.38 1]. Spins along [0.41 1 −0.58] cost 0.120 meV per magnetic atom more, and along [1 −0.13 0.13], the hardest, 0.308. The barrier between the first two is K = 0.248 MJ/m³. In our tests on insulators semilocal functionals have missed by as much as this K, so which direction is easiest is in some doubt.", "In meV per magnetic atom, the energy along [0.41 1 −0.58] less that along [−0.21 0.38 1] is made of +0.124 from spin–orbit coupling in second variation and −0.004 from the dipolar fields between the atoms (without a sample's shape). Half the change in each element's spin–orbit energy is Mn +0.065, Ta +0.070, O −0.006, F +0.001. That splits what two elements cause together equally between them, and would add up to the first part if second order were exact.", "Orbital moments projected on orthogonalised (Löwdin) atomic orbitals are all under 0.002 μB.", "The dipolar part is summed over the spin density of the run without spin–orbit coupling. It leaves out each atom's field on itself, taking an atom to be all the points that lie nearest to it. With touching spheres as the atoms, it would be −0.020 meV per magnetic atom, in place of −0.004.", "In its projected form, r²SCAN sees the spin density only along the direction that is being tested, so a tilt of the spins away from that direction has no exchange field.", "The finest k-mesh has 288 points, with a smearing of 0.05 eV. The directions are compared by their free energies at that smearing. The PAW data and the cutoff, of 627 eV, are the defaults of the DFT code.", "The remaining notes are on the crystal's structure and ground state.", "The crystal's structure is within 0.1 Å of space group P2_1/m."]}, "run_times": {"this_property": ["r²SCAN single point (24 atoms, 36 k-points, spin-polarised): 32 s on 4 vCPUs (Intel Xeon).", "NumPy and SciPy, dipolar sum over the spin density: 15 s on 4 vCPUs (Intel Xeon).", "r²SCAN single point with force-theorem magnetic anisotropy, continued from the converged state (24 atoms, 36 k-points, 288-point k-mesh for the non-self-consistent bands, spin-polarised): 8.6 min on 4 vCPUs (Intel Xeon).", "Together these used 37 vCPU-minutes."]}}